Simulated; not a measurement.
{"material": "Cmcm CrB(111) on P4/nmm InBi(001)", "family": "joints between two conductors", "design": {"substrate": "InBi", "film": "CrB", "fit": 1}, "method": "One abrupt interface between two stoichiometric slabs in vacuum, at 0 K, with the film strained to the substrate. Indices are on the axes of each space group's standard setting. Each crystal was relaxed beforehand in r²SCAN+rVV10 in VASP. The learned potential PET-MAD ranked its faces and endings, and with D3 chose the arrangement, and but for magnetic metals and some other magnets set the film's thinning and inner displacements and each slab's far face, which DFT holds as they are. r²SCAN+rVV10 in our DFT code (PAW, 480 eV, dipole correction) relaxed up to 6 Å on each side of the interface, and the same atoms of each slab alone, for up to three pairs of endings. The values are those of the pair with the highest work of separation less the cost of its two cuts, which is the potential's less what the bare slabs gain in DFT.", "check_against_measurements": {"summary": "The works were compared with published values for 30 pairs. The 6 pairs of solid elements, whose values rest on estimated surface energies, were 0.27 J/m² off (root mean square), but the 24 of a metal on a carbide, nitride or boride, mostly measured as liquid drops and then raised by 28% (the median by which the solid metals' calculated surface energies exceed their liquids' measured surface tensions), were 1.3 J/m² too high on average, and their differences hardly beat predicting none (1.15 against 1.26 J/m²). The work functions of 41 faces, nearly all of elements, were 0.31 eV off, and 0.11 eV too low on average. Works between other compounds, and the distance, are unchecked. About a fifth of the library was added after this comparison: most of its magnets, ordered alloys and semimetals, every crystal of over 24 atoms, and those with Pr, Nd or a noble gas.", "properties": {"work of separation": {"bar": "missed, with an error in a change of 1.18 J/m², against a bar of 0.45 and 1.44 for predicting no change", "least_change_taken_as_resolved": "1.45 J/m²"}, "contact potential": {"bar": "missed, with an error in a change of 0.41 eV, against a bar of 0.30 and 0.82 for predicting no change", "least_change_taken_as_resolved": "0.45 eV"}}}, "warnings": ["Nothing tests how far the two crystals would react in time, or whether this interface could be grown. Other faces, endings or oxygen contents can give very different values."], "caution": "Some of these results are doubtful; see the notes after them.", "substrate": {"formula": "InBi", "space_group": "P4/nmm", "lattice_lengths_A": [4.867, 4.867, 5.165], "face": "(001)", "cells_in_the_ending": 1, "outer_planes_before_relaxing": "Bi, In₂ at 1.9 Å", "on_the_relaxed_bare_face": "each element's outermost atom lies at a depth of 0.0 Å for Bi and 1.8 Å for In", "bare_work_function_eV": 4.46}, "film": {"formula": "CrB", "space_group": "Cmcm", "lattice_lengths_A": [2.905, 7.79, 2.899], "face": "(111)", "cells_in_the_ending": 1, "outer_planes_before_relaxing": "CrB, CrB at 0.7 Å, CrB at 2.1 Å, CrB at 2.6 Å", "on_the_relaxed_bare_face": "each element's outermost atom lies at a depth of 0.0 Å for B and 0.4 Å for Cr", "note": "The lattice lengths are the unstrained crystal's, and the bare levels the strained film's.", "bare_work_function_eV": 5.14}, "fit": "6 cells of CrB(111) on 4 of InBi(001), with [11-2] along [100], in 94.8 Å² and 192 atoms; the film is strained by −0.4% and −4.1% in the plane and +1.1% along its normal", "values": {"work_of_separation_J_per_m2": 1.07, "shortest_distance_across_A": 2.4, "contact_potential_eV": 0.67}, "standard_errors": {}, "definitions": {"work_of_separation_J_per_m2": "The energy to part the interface into two relaxed slabs, with the film still strained.", "shortest_distance_across_A": "The shortest distance between an atom of the substrate and one of the film.", "contact_potential_eV": "The film's work function less the substrate's, on the bare faces that join."}, "search": ["the learned potential PET-MAD, with D3's dispersion, relaxed 32 placings, and has a work of separation of 1.22 J/m² for this one", "InBi ends, before relaxing and in one cell of its face, in Bi, In₂ at 1.9 Å", "CrB ends, before relaxing and in one cell of its face, in CrB, CrB at 0.7 Å, CrB at 2.1 Å, CrB at 2.6 Å"], "other_endings": [], "bonding": "shortest distance across 2.40 Å (B–In, the film's atom first); contacts within 1.17 times their covalent radii and 0.7 Å of both atoms' shortest: B–In 1.1 per nm² at 2.40 Å, B–Bi 2.1 per nm² at 2.56–2.60 Å, Cr–In 4.2 per nm² at 2.65–3.24 Å, Cr–Bi 10.6 per nm² at 2.71–3.18 Å", "structure": {"cell_A": [[4.867, 0.0, 0.0], [0.0, 19.469, 0.0], [0.0, 0.0, 40.32]], "symbols": "Bi In In Bi Bi In In Bi Bi In In Bi Bi In In Bi Bi In In Bi Bi In In Bi Bi In In Bi Bi In In Bi Bi In In Bi Bi In In Bi Bi In In Bi Bi In In Bi B Cr Cr B B Cr Cr B B Cr Cr B B Cr Cr B B Cr Cr B B Cr Cr B B Cr Cr B B Cr Cr B B Cr Cr B B Cr Cr B B Cr Cr B B Cr Cr B B Cr Cr B B Cr Cr B B Cr Cr B B Cr Cr B B Cr Cr B B Cr Cr B B Cr Cr B B Cr Cr B B Cr Cr B B Cr Cr B B Cr Cr B B Cr Cr B B Cr Cr B B Cr Cr B B Cr Cr B B Cr Cr B B Cr Cr B B Cr Cr B B Cr Cr B B Cr Cr B B Cr Cr B B Cr Cr B B Cr Cr B B Cr Cr B", "substrate_atoms": 48, "positions_from_the_learned_potential_A": [[0.01, 2.44, 6.8], [0.0, 0.0, 8.59], [2.45, 2.44, 8.58], [2.43, 0.0, 10.47], [0.0, 2.43, 11.79], [0.0, 0.0, 13.69], [2.43, 2.43, 13.69], [2.43, 0.0, 15.59], [1.43, 2.06, 18.33], [2.91, 0.22, 20.51], [0.11, 2.32, 20.91], [0.65, 17.6, 21.01], [0.01, 7.31, 6.8], [0.0, 4.87, 8.59], [2.45, 7.3, 8.58], [2.43, 4.87, 10.47], [0.0, 7.3, 11.79], [0.0, 4.87, 13.69], [2.43, 7.3, 13.69], [2.43, 4.87, 15.59], [0.03, 7.02, 17.1], [3.83, 4.17, 18.45], [2.51, 7.14, 18.96], [0.99, 5.4, 20.99], [0.01, 12.18, 6.8], [0.0, 9.74, 8.59], [2.45, 12.17, 8.58], [2.43, 9.74, 10.47], [0.0, 12.17, 11.79], [0.0, 9.73, 13.69], [2.43, 12.17, 13.69], [2.43, 9.73, 15.59], [4.62, 12.14, 16.95], [0.23, 9.63, 18.65], [2.25, 12.27, 18.82], [2.71, 9.81, 20.56], [0.01, 17.04, 6.8], [0.0, 14.61, 8.59], [2.45, 17.04, 8.58], [2.43, 14.61, 10.47], [0.0, 17.04, 11.79], [0.0, 14.6, 13.69], [2.43, 17.04, 13.69], [2.43, 14.6, 15.59], [4.8, 18.72, 17.73], [0.17, 14.87, 18.47], [2.46, 16.74, 18.03], [3.03, 14.45, 21.04], [1.11, 1.32, 33.52], [2.71, 2.59, 33.21], [0.23, 3.26, 32.89], [1.93, 4.51, 33.01], [1.87, 3.32, 31.52], [1.1, 1.31, 31.34], [1.07, 5.23, 30.98], [0.31, 3.24, 30.79], [0.26, 2.0, 29.53], [1.94, 3.27, 29.38], [4.33, 3.92, 28.96], [1.13, 5.19, 28.8], [1.09, 3.94, 27.54], [0.32, 1.97, 27.39], [2.72, 2.62, 26.97], [4.39, 3.89, 26.82], [4.34, 2.64, 25.57], [1.15, 3.91, 25.39], [1.12, 1.33, 24.98], [2.78, 2.59, 24.82], [0.29, 4.62, 23.5], [4.42, 2.65, 23.49], [1.94, 3.32, 23.08], [1.16, 1.35, 22.83], [1.11, 7.81, 33.52], [2.71, 9.08, 33.21], [0.23, 9.75, 32.89], [1.93, 11.0, 33.01], [1.87, 9.81, 31.52], [1.1, 7.8, 31.34], [1.07, 11.72, 30.98], [0.31, 9.73, 30.79], [0.26, 8.49, 29.53], [1.94, 9.76, 29.38], [4.33, 10.41, 28.96], [1.13, 11.68, 28.8], [1.09, 10.43, 27.54], [0.32, 8.46, 27.39], [2.72, 9.12, 26.97], [4.39, 10.38, 26.81], [4.35, 9.14, 25.55], [1.15, 10.4, 25.38], [1.13, 7.83, 25.0], [2.79, 9.06, 24.82], [0.3, 11.11, 23.34], [4.45, 9.11, 23.45], [1.95, 9.78, 23.11], [1.13, 7.82, 22.81], [3.54, 4.56, 33.52], [0.28, 5.83, 33.21], [2.66, 6.5, 32.89], [4.36, 7.75, 33.01], [4.3, 6.57, 31.52], [3.54, 4.56, 31.34], [3.5, 8.48, 30.98], [2.74, 6.49, 30.79], [2.7, 5.24, 29.53], [4.37, 6.51, 29.38], [1.9, 7.17, 28.96], [3.56, 8.44, 28.8], [3.52, 7.19, 27.54], [2.76, 5.22, 27.39], [0.29, 5.87, 26.97], [1.96, 7.14, 26.82], [1.92, 5.9, 25.57], [3.59, 7.16, 25.39], [3.55, 4.58, 25.02], [0.36, 5.83, 24.84], [2.74, 7.85, 23.39], [2.03, 5.87, 23.47], [4.4, 6.54, 23.12], [3.58, 4.58, 22.84], [1.11, 14.3, 33.52], [2.71, 15.57, 33.21], [0.23, 16.24, 32.89], [1.93, 17.49, 33.01], [1.87, 16.3, 31.52], [1.1, 14.29, 31.34], [1.07, 18.21, 30.98], [0.31, 16.22, 30.79], [0.26, 14.98, 29.53], [1.94, 16.24, 29.38], [4.33, 16.9, 28.96], [1.13, 18.17, 28.8], [1.09, 16.92, 27.54], [0.32, 14.95, 27.39], [2.72, 15.61, 26.97], [4.39, 16.88, 26.81], [4.35, 15.63, 25.55], [1.15, 16.9, 25.39], [1.11, 14.31, 25.01], [2.78, 15.57, 24.83], [0.29, 17.57, 23.52], [4.42, 15.58, 23.43], [1.95, 16.24, 23.07], [1.11, 14.27, 22.83], [3.54, 11.05, 33.52], [0.28, 12.32, 33.21], [2.66, 12.99, 32.89], [4.36, 14.24, 33.01], [4.3, 13.06, 31.52], [3.54, 11.05, 31.34], [3.5, 14.97, 30.98], [2.74, 12.98, 30.79], [2.7, 11.73, 29.53], [4.37, 13.0, 29.38], [1.9, 13.66, 28.96], [3.56, 14.93, 28.8], [3.52, 13.68, 27.54], [2.76, 11.7, 27.39], [0.29, 12.36, 26.97], [1.96, 13.62, 26.81], [1.91, 12.37, 25.55], [3.59, 13.64, 25.4], [3.55, 11.06, 24.99], [0.34, 12.3, 24.82], [2.71, 14.33, 23.55], [1.99, 12.34, 23.44], [4.36, 13.03, 23.11], [3.56, 11.07, 22.81], [3.54, 17.54, 33.52], [0.28, 18.81, 33.21], [2.66, 0.02, 32.89], [4.36, 1.26, 33.01], [4.3, 0.08, 31.52], [3.54, 17.54, 31.34], [3.5, 1.99, 30.98], [2.74, 19.47, 30.79], [2.7, 18.22, 29.53], [4.37, 0.02, 29.38], [1.9, 0.68, 28.96], [3.56, 1.95, 28.8], [3.52, 0.7, 27.54], [2.76, 18.19, 27.39], [0.29, 18.85, 26.95], [1.96, 0.64, 26.8], [1.92, 18.88, 25.52], [3.58, 0.67, 25.37], [3.55, 17.56, 24.98], [0.35, 18.82, 24.79], [2.75, 1.38, 23.41], [1.99, 18.86, 23.36], [4.4, 0.05, 23.0], [3.56, 17.53, 22.83]], "relaxed_positions_A": [[0.01, 2.44, 6.8], [0.0, 0.0, 8.59], [2.45, 2.44, 8.58], [2.43, 0.0, 10.47], [0.0, 2.43, 11.79], [0.0, 0.0, 13.69], [2.43, 2.43, 13.69], [2.43, 0.0, 15.59], [1.48, 2.1, 18.35], [3.02, 0.19, 20.42], [0.12, 2.37, 20.93], [0.75, 17.68, 20.98], [0.01, 7.31, 6.8], [0.0, 4.87, 8.59], [2.45, 7.3, 8.58], [2.43, 4.87, 10.47], [0.0, 7.3, 11.79], [0.0, 4.87, 13.69], [2.43, 7.3, 13.69], [2.43, 4.87, 15.59], [-0.02, 7.08, 17.14], [3.87, 4.17, 18.41], [2.47, 7.13, 18.98], [0.95, 5.45, 20.97], [0.01, 12.18, 6.8], [0.0, 9.74, 8.59], [2.45, 12.17, 8.58], [2.43, 9.74, 10.47], [0.0, 12.17, 11.79], [0.0, 9.73, 13.69], [2.43, 12.17, 13.69], [2.43, 9.73, 15.59], [4.68, 12.26, 17.09], [0.32, 9.69, 18.69], [2.3, 12.25, 18.99], [2.81, 9.71, 20.58], [0.01, 17.04, 6.8], [0.0, 14.61, 8.59], [2.45, 17.04, 8.58], [2.43, 14.61, 10.47], [0.0, 17.04, 11.79], [0.0, 14.6, 13.69], [2.43, 17.04, 13.69], [2.43, 14.6, 15.59], [4.78, 18.68, 17.79], [0.32, 14.88, 18.64], [2.53, 16.7, 18.08], [3.14, 14.57, 20.98], [1.09, 1.3, 33.57], [2.69, 2.57, 33.25], [0.21, 3.25, 32.93], [1.91, 4.49, 33.05], [1.85, 3.31, 31.57], [1.08, 1.3, 31.39], [1.05, 5.22, 31.02], [0.29, 3.23, 30.84], [0.25, 1.99, 29.58], [1.92, 3.25, 29.42], [4.31, 3.91, 29.01], [1.11, 5.18, 28.85], [1.07, 3.93, 27.59], [0.3, 1.96, 27.43], [2.7, 2.6, 26.99], [4.38, 3.87, 26.85], [4.34, 2.63, 25.59], [1.13, 3.89, 25.41], [1.11, 1.31, 24.99], [2.77, 2.57, 24.84], [0.27, 4.61, 23.5], [4.4, 2.66, 23.5], [1.92, 3.32, 23.11], [1.15, 1.33, 22.83], [1.09, 7.79, 33.57], [2.69, 9.06, 33.25], [0.21, 9.74, 32.93], [1.91, 10.98, 33.05], [1.85, 9.8, 31.57], [1.08, 7.79, 31.39], [1.05, 11.71, 31.02], [0.29, 9.72, 30.84], [0.25, 8.48, 29.58], [1.92, 9.74, 29.42], [4.31, 10.4, 29.01], [1.11, 11.67, 28.85], [1.07, 10.42, 27.59], [0.3, 8.45, 27.43], [2.7, 9.1, 26.99], [4.37, 10.36, 26.85], [4.34, 9.12, 25.58], [1.14, 10.39, 25.41], [1.11, 7.81, 25.02], [2.78, 9.04, 24.84], [0.28, 11.11, 23.31], [4.43, 9.12, 23.47], [1.93, 9.76, 23.14], [1.12, 7.81, 22.8], [3.52, 4.55, 33.57], [0.26, 5.82, 33.25], [2.64, 6.49, 32.93], [4.34, 7.74, 33.05], [4.28, 6.55, 31.57], [3.52, 4.54, 31.39], [3.48, 8.46, 31.02], [2.72, 6.47, 30.84], [2.68, 5.23, 29.58], [4.35, 6.5, 29.42], [1.88, 7.15, 29.01], [3.55, 8.42, 28.85], [3.5, 7.17, 27.59], [2.74, 5.2, 27.43], [0.27, 5.84, 26.99], [1.94, 7.12, 26.85], [1.9, 5.88, 25.59], [3.57, 7.15, 25.42], [3.54, 4.57, 25.05], [0.34, 5.82, 24.85], [2.72, 7.86, 23.37], [2.0, 5.88, 23.48], [4.37, 6.53, 23.13], [3.57, 4.57, 22.84], [1.09, 14.28, 33.57], [2.69, 15.55, 33.25], [0.21, 16.23, 32.93], [1.91, 17.47, 33.05], [1.85, 16.29, 31.57], [1.08, 14.28, 31.39], [1.05, 18.2, 31.02], [0.29, 16.21, 30.84], [0.25, 14.97, 29.58], [1.92, 16.23, 29.42], [4.31, 16.89, 29.01], [1.11, 18.16, 28.85], [1.07, 16.91, 27.59], [0.3, 14.94, 27.43], [2.71, 15.58, 27.0], [4.37, 16.86, 26.84], [4.33, 15.61, 25.59], [1.13, 16.88, 25.41], [1.1, 14.3, 25.03], [2.76, 15.55, 24.85], [0.29, 17.56, 23.5], [4.41, 15.58, 23.48], [1.95, 16.22, 23.07], [1.11, 14.25, 22.82], [3.52, 11.04, 33.57], [0.26, 12.31, 33.25], [2.64, 12.98, 32.93], [4.34, 14.23, 33.05], [4.28, 13.04, 31.57], [3.52, 11.03, 31.39], [3.48, 14.95, 31.02], [2.72, 12.96, 30.84], [2.68, 11.72, 29.58], [4.35, 12.99, 29.42], [1.88, 13.64, 29.01], [3.55, 14.91, 28.85], [3.5, 13.66, 27.59], [2.74, 11.69, 27.43], [0.27, 12.34, 26.99], [1.94, 13.6, 26.85], [1.89, 12.36, 25.58], [3.57, 13.62, 25.41], [3.54, 11.05, 25.02], [0.33, 12.28, 24.84], [2.69, 14.32, 23.53], [1.97, 12.36, 23.48], [4.34, 13.02, 23.14], [3.54, 11.07, 22.82], [3.52, 17.53, 33.57], [0.26, 18.8, 33.25], [2.64, 0.0, 32.93], [4.34, 1.25, 33.05], [4.28, 0.07, 31.57], [3.52, 17.52, 31.39], [3.48, 1.97, 31.02], [2.72, 19.45, 30.84], [2.68, 18.21, 29.58], [4.35, 0.01, 29.42], [1.88, 0.66, 29.01], [3.55, 1.93, 28.85], [3.5, 0.68, 27.59], [2.74, 18.18, 27.43], [0.28, 18.83, 26.97], [1.94, 0.63, 26.83], [1.91, 18.86, 25.55], [3.57, 0.66, 25.4], [3.54, 17.55, 25.0], [0.34, 18.8, 24.81], [2.74, 1.38, 23.39], [2.0, 18.86, 23.38], [4.37, 0.02, 23.02], [3.56, 17.51, 22.83]], "largest_force_eV_per_A": 0.036}, "notes_on_the_results": {"warnings": ["The joined cell has rearranged, moving an atom of Bi in InBi by 3.7 Å, and another search could end elsewhere.", "The calculated cell of InBi differs in shape from its measured one by over 5%, so the fit and the strains may not be the real crystal's.", "In the joined cell, through much of the slab of InBi, some distances between neighbours have changed by about 0.4 Å beyond any strain, so it may no longer have the structure that is named."]}, "run_times": ["structure search with the learned potential PET-MAD and D3 (192 atoms): 421 s on 16 vCPUs (AMD EPYC).", "r²SCAN+rVV10 relaxation of a slab in our DFT code, 3 runs (48 to 192 atoms): 47 to 853 s each on 16 vCPUs (Intel Xeon).", "r²SCAN+rVV10 single point of a slab in our DFT code, 3 runs (48 to 192 atoms): 64 to 643 s each on 16 vCPUs (Intel Xeon)."]}